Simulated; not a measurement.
{"formula": "Cu2ZnSiTeSe3", "space_group": "Cm", "property": "surface energy and band edges", "of": {"face": "(2 0 -1)", "terminations": ["Cu2Se, with Te at 0.12 Å beneath it as cut", "ZnSiSe2, with Te at 1.92 Å beneath it as cut"]}, "method": {"name": "r²SCAN on a slab", "program": "dft"}, "notes": ["The cut breaks 4.5 Cu–Se (2.41 Å), 2.2 Si–Se (2.31 Å) and 2.2 Zn–Te (2.63 Å) bonds per nm², for the two new faces together.", "The slab's two sides differ, so its energy and stress are their means, and any pair of numbers is in the order of the terminations.", "The slab is bare and stoichiometric. A learned potential (PET-OMat) chose its cut.", "The values leave out spin–orbit coupling.", "The remaining notes are on the crystal's structure and ground state.", "r²SCAN puts Cu's and Ag's filled d levels too high, so such a compound's gap is typically 0.6 to 1.1 eV too narrow, and can close."], "caution": "Some of these results are doubtful; see the notes after them.", "values": {"mean_surface_energy_J_per_m2": null, "ionisation_energy_eV": null, "electron_affinity_eV": null}, "structure": {"cell": {"a": 8.013, "b": 7.932, "c": 6.888, "beta": 124.97}, "sites": [["Cu", "4b", 0, 0.2351, 0], ["Zn", "2a", 0.4957, 0, 0.4789], ["Si", "2a", 0.9779, 0, 0.4797], ["Te", "2a", 0.3614, 0, 0.7488], ["Se", "2a", 0.873, 0, 0.7303], ["Se", "4b", 0.3649, 0.264, 0.2343]], "relaxed_in": "r²SCAN", "starting_structure": "a calculated one from the Open Quantum Materials Database", "slab": {"atoms": 40, "thickness_A": 20.0, "surface_cell": {"a": 6.9, "b": 6.9, "gamma": 109.8}}}, "ground_state": {"method": "r²SCAN", "program": "dft", "energy_above_hull_meV_per_atom": 30, "magnetic_order": "none"}, "notes_on_the_results": {"notes": ["As cut, the slab has an electric field inside, from a polar cut or from charge that passes between its sides, and it wasn't relaxed. Another termination of this face needn't have one. Such a field tilts a slab's levels, and makes its energy depend on its thickness. So its figures are unreliable, and none is given as a value."], "on_the_method": {"known_error": "None applies, since it gives no value."}}, "run_times": {"this_property": ["The learned potential PET-OMat, first guess at the structure, which DFT may not use (8 atoms): 9 s on 4 vCPUs (Intel Xeon).", "The learned potential PET-OMat, screening and relaxations of candidate slabs, 4 runs (at most 128 atoms): from 54 s (1 face) to 3.4 min (14 faces) on 16 vCPUs (AMD EPYC), summing to 6.6 min.", "r²SCAN single point, 20 runs: from 21 s (48 atoms, 6 k-points, cell with vacuum) to 4.6 min (64 atoms, 48 k-points, cell with vacuum) on 16 vCPUs, summing to 29 min.", "r²SCAN single point, 2 runs (8 atoms): 14 s (150 k-points) and 27 s (225 k-points) on 4 vCPUs (AMD EPYC).", "r²SCAN relaxation in a fixed cell, 4 runs (12 k-points, cell with vacuum): from 1.7 min (48 atoms, 6 steps) to 3.2 min (64 atoms, 8 steps) on 16 vCPUs (AMD EPYC), summing to 11 min.", "r²SCAN single point with band energies, 2 runs (64 atoms, 15 k-points, bands at 17 k-points, cell with vacuum): 2.9 to 3.0 min each on 16 vCPUs (AMD EPYC).", "r²SCAN single point with band energies, 2 runs (8 atoms, bands at 1 k-point): 9 s (75 k-points) and 15 s (5×5×5 k-mesh) on 4 vCPUs (AMD EPYC).", "HSE06 single point with band energies (8 atoms, 75 k-points, bands at 3 k-points): 43 s on 16 vCPUs (Intel Xeon).", "HSE06 single point, 2 runs (48 atoms, 6 k-points, cell with vacuum): 3.9 to 4.1 min each on 16 vCPUs (AMD EPYC).", "Together these used 16 vCPU-hours.", "These runs were for 5 cuts of its faces together."]}}